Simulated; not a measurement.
{"subject": "Diffusion of Cl along the coincidence interface of Ir(111) with Ta-terminated WC-type TaN(0001)", "series": ["Solutes and the host's own atoms diffusing along the coincidence interface of Ir(111) with Ta-terminated WC-type TaN(0001), in which the moving element changes", "Diffusion of Cl along interfaces of Ir (fcc), in which the liner or cap changes"], "method": "Plane-wave PAW r²SCAN, at a cutoff of 570 eV, with no spin–orbit coupling, zero-point energy, tunnelling or entropy. The periodic cell has 187 sites and one defect, 10.9 Å from its images. Its size is fixed, as are the atoms at its second interface, 13.4 Å away through the Ir and 10.9 Å on the other side. The perfect crystal's cell has 108 sites, and meshes that are about as dense. A learned potential proposed the defect's forms and the hops between them, some of several atoms at once, from 4.5 Å into the Ir, where heights are negative, to 1.0 Å beyond the interface. The guest wasn't tried on the sites of the TaN or inside that, where it may lie lower. An optimiser of ours then relaxed on r²SCAN's forces the forms that might be lowest, and the forms and saddles of the lowest routes, aiming at 0.03 eV/Å, on 4 k-points and with a Gaussian smearing of 0.25 eV. Those runs had no spin. It passed by those of the host's hops that the potential, corrected by the case's DFT results, put about 0.3 eV or more under their route's top. Hops in which atoms pass from site to site in a ring round the cell were left out. Each relaxed hop was traced from end to end, in steps that move no atom by more than about 1 Å, so a short one may have no points but its ends and its top. No frequencies were calculated. Each energy is a single point on 25 k-points, with a search for lower electronic states, extrapolated from a smearing of 0.15 eV. There the program solves a few k-points and interpolates to the rest, and the search's trials take a coarser mesh. The other methods are such single points on r²SCAN's deciding structures, on 25 k-points, scaled to their own volume of Ir: PBEsol (480 eV, lengths × 0.9959) and RPBE (480 eV, lengths × 1.011). Lengths, charges and moments are r²SCAN's. A route is a chain of hops that carries Cl on without end, at least partly along the named direction, and its migration barrier is its highest point over that defect's lowest form. A guest and its vacancy or extra atom travel together, within about half the cell's width, so routes on which they part are left out. Each activation energy counts from the lowest state in its own cell, so where the interface binds the mover it can have a higher one than the crystal and still carry more. An activation energy adds the cost of forming that defect from the lowest state of Cl in the same cell, with the host's atoms taken from or given to the perfect crystal.", "known_errors": "In random cases without a gap, a second search, twice as hard and on another potential, changed the easiest direction's value by 0.03 eV on average (2% of the mean value), and by over 0.1 eV in 4 of 32, and the other direction's by 0.02 eV on average (1% of the mean value), and by over 0.1 eV in 3 of 32. In tests, mostly of metals' grain boundaries, a new search in a cell of about twice the area changed the easiest direction's value by 0.15 eV on average (8% of the mean value), and by over 0.1 eV in 7 of 12, and the other direction's by 0.13 eV on average (6% of the mean value), and by over 0.1 eV in 3 of 11. One ordered boundary or interface at 0 K isn't a real one, which is more disordered and has many routes.", "lab_check": "This sort missed its lab check, of activation energies along wires' interfaces. Differences between liners or caps were off by 0.39 eV, or 128% of their measured size. Real liners and caps are often amorphous, and ours are crystals.", "clean_interface": {"method": "r²SCAN", "surface_cells_of_wire_and_partner": [16, 13], "angle_between_their_shortest_lattice_vectors_deg": 13.9, "wire_strain_percent": 0, "partner_principal_strains_percent": [2.7, 2.7], "wire_thickness_A": 13.4, "partner_thickness_A": 10.9, "wire_atoms_in_a_full_layer": 16, "wire_atoms_added_at_the_interface": 0, "wires_outer_layers": [{"atoms": 16, "spacing_from_the_partners_first_layer_A": 2.27}], "pairs_across_the_interface": {"Ir-N": {"shortest_A": 3.61}, "Ir-Ta": {"shortest_A": 2.5, "within_3.73_A": {"pairs_per_nm2": 52.7, "mean_A": 3.01}}}, "work_of_separation_J_m2": 6.1, "work_of_parting_one_layer_within_the_wire_J_m2": 3.76, "found_by": "learned potentials' searches over translations and the number of the wire's atoms, with the lowest forms relaxed in r²SCAN. The orientation and termination were chosen, and the interface was kept sharp."}, "doubts": ["Some of these results are doubtful; see the notes after them."], "in_the_perfect_crystal": [{"defect": "Cl on a site", "searched": {"PET-MAD": {"starts": 5, "forms": 1}, "r²SCAN": {"forms": 1}}, "forms": [{"form": "A", "Cl": {"neighbours_A": {"Ir": [2.34, 2.34, 2.34]}, "next_atom_beyond_those_A": 2.84, "Voronoi_volume_A3": 14.7, "from_the_nearest_Ir_site_A": 0.6, "Bader_charge_e": -0.31}, "over_the_lowest_form_eV": {"r²SCAN": 0.0}}], "lowest_form_over_the_lowest_state_of_Cl_here_eV": {"r²SCAN": 0.2, "PBEsol": 0.0, "RPBE": 0.1}}, {"defect": "Cl in place of Ir, with one Ir vacancy", "searched": {"PET-MAD": {"starts": 26, "forms": 10, "paths": 221}, "r²SCAN": {"forms": 2, "paths": 1, "further_tops_looked_at": 5}}, "forms": [{"form": "A", "Cl": {"neighbours_A": {"Ir": [2.4, 2.4, 2.4, 2.4]}, "next_atom_beyond_those_A": 3.08, "Voronoi_volume_A3": 17.7, "from_the_nearest_Ir_site_A": 1.36, "Bader_charge_e": -0.37}, "emptiest_Ir_site_before_it_was_emptied": {"neighbours_A": {"Ir": [2.72, 2.72, 2.72, 2.72, 2.72, 2.72, 2.72, 2.72, 2.72, 2.72, 2.72, 2.72]}, "next_atom_beyond_those_A": 3.84, "Voronoi_volume_A3": 14.2}, "nearest_atom_to_that_site_now_A": 1.36, "Cl_to_that_A": 1.36, "over_the_lowest_form_eV": {"r²SCAN": 0.0}}, {"form": "B", "Cl": {"neighbours_A": {"Ir": [2.32, 2.35, 2.37]}, "next_atom_beyond_those_A": 2.79, "Voronoi_volume_A3": 14.8, "from_the_nearest_Ir_site_A": 0.63, "Bader_charge_e": -0.32}, "emptiest_Ir_site_before_it_was_emptied": {"neighbours_A": {"Ir": [2.72, 2.72, 2.72, 2.72, 2.72, 2.72, 2.72, 2.72, 2.72, 2.72, 2.72, 2.72]}, "next_atom_beyond_those_A": 3.84, "Voronoi_volume_A3": 14.2}, "nearest_atom_to_that_site_now_A": 2.52, "Cl_to_that_A": 4.37, "over_the_lowest_form_eV": {"r²SCAN": 1.72}}], "lowest_form_over_the_lowest_state_of_Cl_here_eV": {"r²SCAN": 0.0, "PBEsol": 0.2, "RPBE": 0.0}, "main_hops": [{"hop": 1, "between_forms": ["A", "B"], "atoms_that_move_A": [["Ir", 2.63], ["Cl", 1.42]], "Cl_at_the_top": {"neighbours_A": {"Ir": [2.35, 2.39, 2.46, 2.46, 2.53]}, "next_atom_beyond_those_A": 3.03, "Voronoi_volume_A3": 16.0, "Bader_charge_e": -0.35}, "top_over_its_two_ends_eV": {"r²SCAN": [3.19, 1.47]}, "top_over_the_lowest_form_eV": {"r²SCAN": 3.19}}], "lowest_route_in_any_direction": {"hops_in_a_repeat": 6, "repeat_A": 2.72, "highest_hop": 1, "migration_barrier_eV": {"r²SCAN": 3.19, "PBEsol": 3.26, "RPBE": 2.98}}}, {"defect": "Cl as an interstitial, or on a site beside an interstitial Ir atom", "not_calculated": "The learned potential put this defect's forms, and any routes that it found, over 1 eV above another's."}], "at_the_interface": [{"defect": "Cl on a site", "searched": {"PET-MAD": {"starts": 28, "forms": 12}, "r²SCAN": {"forms": 6}}, "forms": [{"form": "A", "Cl": {"height_A": -0.88, "neighbours_A": {"Ir": [2.29, 2.36], "Ta": [2.35]}, "next_atom_beyond_those_A": 2.73, "Voronoi_volume_A3": 15.4, "from_the_nearest_Ir_site_A": 0.78, "Bader_charge_e": -0.56}, "over_the_lowest_form_eV": {"r²SCAN": 0.0}}, {"form": "B", "Cl": {"height_A": -0.4, "neighbours_A": {"Ta": [2.33, 2.37, 2.51], "Ir": [2.37, 2.66, 2.79]}, "next_atom_beyond_those_A": 3.02, "Voronoi_volume_A3": 15.5, "from_the_nearest_Ir_site_A": 0.83, "Bader_charge_e": -0.69}, "over_the_lowest_form_eV": {"r²SCAN": 0.06}}]}, {"defect": "Cl in place of Ir, with one Ir vacancy", "searched": {"PET-MAD": {"starts": 292, "forms": 255, "paths": 1730}, "r²SCAN": {"forms": 21, "paths": 21, "further_tops_looked_at": 26}}, "forms": [{"form": "A", "Cl": {"height_A": -0.79, "neighbours_A": {"Ta": [2.42, 2.45], "Ir": [2.45, 2.49, 2.77]}, "next_atom_beyond_those_A": 3.25, "Voronoi_volume_A3": 17.9, "from_the_nearest_Ir_site_A": 1.24, "Bader_charge_e": -0.65}, "emptiest_Ir_site_before_it_was_emptied": {"height_A": -1.29, "neighbours_A": {"Ta": [2.5], "Ir": [2.66, 2.66, 2.66, 2.69, 2.69, 2.7, 2.71, 2.74, 2.76]}, "next_atom_beyond_those_A": 3.48, "Voronoi_volume_A3": 14.7}, "nearest_atom_to_that_site_now_A": 1.64, "Cl_to_that_A": 1.64, "over_the_lowest_form_eV": {"r²SCAN": 0.0}}, {"form": "B", "Cl": {"height_A": -0.59, "neighbours_A": {"Ta": [2.41, 2.43, 2.63], "Ir": [2.44, 2.82, 2.93]}, "next_atom_beyond_those_A": 3.16, "Voronoi_volume_A3": 18.4, "from_the_nearest_Ir_site_A": 1.34, "Bader_charge_e": -0.66}, "emptiest_Ir_site_before_it_was_emptied": {"height_A": -1.16, "neighbours_A": {"Ta": [2.52, 3.09, 3.21], "Ir": [2.65, 2.66, 2.72, 2.73, 2.74, 2.77, 2.77, 2.78, 2.82]}, "next_atom_beyond_those_A": 3.81, "Voronoi_volume_A3": 15.0}, "nearest_atom_to_that_site_now_A": 1.62, "Cl_to_that_A": 1.62, "over_the_lowest_form_eV": {"r²SCAN": 0.0}}, {"form": "C", "Cl": {"height_A": -0.8, "neighbours_A": {"Ta": [2.37, 2.55], "Ir": [2.41, 2.53, 2.81]}, "next_atom_beyond_those_A": 3.23, "Voronoi_volume_A3": 17.9, "from_the_nearest_Ir_site_A": 0.83, "Bader_charge_e": -0.64}, "emptiest_Ir_site_before_it_was_emptied": {"height_A": -1.16, "neighbours_A": {"Ta": [2.52, 3.09, 3.21], "Ir": [2.65, 2.66, 2.72, 2.73, 2.74, 2.77, 2.77, 2.78, 2.82]}, "next_atom_beyond_those_A": 3.81, "Voronoi_volume_A3": 15.0}, "nearest_atom_to_that_site_now_A": 2.1, "Cl_to_that_A": 2.1, "over_the_lowest_form_eV": {"r²SCAN": 1.48}}, {"form": "D", "Cl": {"height_A": -0.71, "neighbours_A": {"Ir": [2.32, 2.56], "Ta": [2.39, 2.5]}, "next_atom_beyond_those_A": 2.94, "Voronoi_volume_A3": 17.7, "from_the_nearest_Ir_site_A": 1.06, "Bader_charge_e": -0.64}, "emptiest_Ir_site_before_it_was_emptied": {"height_A": -1.16, "neighbours_A": {"Ta": [2.52, 3.09, 3.21], "Ir": [2.65, 2.66, 2.72, 2.73, 2.74, 2.77, 2.77, 2.78, 2.82]}, "next_atom_beyond_those_A": 3.81, "Voronoi_volume_A3": 15.0}, "nearest_atom_to_that_site_now_A": 1.86, "Cl_to_that_A": 1.86, "over_the_lowest_form_eV": {"r²SCAN": 1.49}}, {"form": "E", "Cl": {"height_A": -0.61, "neighbours_A": {"Ir": [2.31, 2.91], "Ta": [2.34, 2.51, 2.75]}, "next_atom_beyond_those_A": 3.08, "Voronoi_volume_A3": 18.5, "from_the_nearest_Ir_site_A": 1.12, "Bader_charge_e": -0.64}, "emptiest_Ir_site_before_it_was_emptied": {"height_A": -1.1, "neighbours_A": {"Ir": [2.63, 2.69, 2.69, 2.73, 2.76, 2.77, 2.78, 2.81, 2.9], "Ta": [2.71, 2.72, 3.11]}, "next_atom_beyond_those_A": 3.87, "Voronoi_volume_A3": 14.9}, "nearest_atom_to_that_site_now_A": 1.92, "Cl_to_that_A": 1.92, "over_the_lowest_form_eV": {"r²SCAN": 1.76}}, {"form": "F", "Cl": {"height_A": -0.82, "neighbours_A": {"Ir": [2.35, 2.38, 2.5, 2.62], "Ta": [2.45, 2.58]}, "next_atom_beyond_those_A": 3.01, "Voronoi_volume_A3": 14.1, "from_the_nearest_Ir_site_A": 0.33, "Bader_charge_e": -0.6}, "emptiest_Ir_site_before_it_was_emptied": {"height_A": -1.16, "neighbours_A": {"Ta": [2.52, 3.09, 3.21], "Ir": [2.65, 2.66, 2.72, 2.73, 2.74, 2.77, 2.77, 2.78, 2.82]}, "next_atom_beyond_those_A": 3.81, "Voronoi_volume_A3": 15.0}, "nearest_atom_to_that_site_now_A": 1.6, "Cl_to_that_A": 2.95, "host_atoms_well_off_their_sites": 2, "over_the_lowest_form_eV": {"r²SCAN": 2.74}}], "lowest_form_over_the_lowest_state_of_Cl_here_eV": {"r²SCAN": 0.0, "PBEsol": 0.0, "RPBE": 0.0}, "main_hops": [{"hop": 1, "between_forms": ["one that isn't listed", "one that isn't listed"], "atoms_that_move_A": [["Ir", 2.95], ["Cl", 1.5]], "Cl_at_the_top": {"height_A": -1.07, "neighbours_A": {"Ir": [2.29, 2.38], "Ta": [2.3]}, "next_atom_beyond_those_A": 2.76, "Voronoi_volume_A3": 15.9, "Bader_charge_e": -0.5}, "top_over_the_lowest_form_eV": {"r²SCAN": 3.13}}, {"hop": 2, "between_forms": ["D", "C"], "atoms_that_move_A": [["Ir", 2.44], ["Cl", 2.13], ["Ir", 1.0]], "Cl_at_the_top": {"height_A": -0.97, "neighbours_A": {"Ir": [2.28, 2.29], "Ta": [2.32]}, "next_atom_beyond_those_A": 2.88, "Voronoi_volume_A3": 16.4, "Bader_charge_e": -0.53}, "top_over_its_two_ends_eV": {"r²SCAN": [1.72, 1.73]}, "top_over_the_lowest_form_eV": {"r²SCAN": 3.2}}, {"hop": 3, "between_forms": ["F", "E"], "atoms_that_move_A": [["Ir", 2.65], ["Ir", 1.63], ["Ir", 1.12], ["Cl", 0.91]], "Cl_at_the_top": {"height_A": -0.75, "neighbours_A": {"Ir": [2.33, 2.47, 2.6, 2.67], "Ta": [2.43, 2.51]}, "next_atom_beyond_those_A": 3.0, "Voronoi_volume_A3": 14.8, "Bader_charge_e": -0.6}, "top_over_its_two_ends_eV": {"r²SCAN": [0.51, 1.49]}, "top_over_the_lowest_form_eV": {"r²SCAN": 3.25}}], "lowest_route_along_[-101]": {"hops_in_a_repeat": 25, "repeat_A": {"[-101]": 5.44, "[1-21]": 9.42}, "highest_hop": 3, "migration_barrier_eV": {"r²SCAN": 3.25, "PBEsol": 3.35, "RPBE": 2.98}}, "lowest_route_along_[1-21]": {"hops_in_a_repeat": 25, "repeat_A": {"[-101]": 5.44, "[1-21]": 9.42}, "highest_hop": 3, "migration_barrier_eV": {"r²SCAN": 3.25, "PBEsol": 3.35, "RPBE": 2.98}}}, {"defect": "Cl as an interstitial, or on a site beside an interstitial Ir atom", "not_calculated": "The learned potential put this defect's forms, and any routes that it found, over 1 eV above another's."}], "result": {"in the perfect crystal": {"carried_in_r²SCAN_by": "Cl in place of Ir, with one Ir vacancy", "activation_energy_eV": {"r²SCAN": 3.19, "PBEsol": 3.47, "RPBE": 2.98}}, "along [-101]": {"carried_in_r²SCAN_by": "Cl in place of Ir, with one Ir vacancy", "activation_energy_eV": {"r²SCAN": 3.25, "PBEsol": 3.35, "RPBE": 2.98}}, "along [1-21]": {"carried_in_r²SCAN_by": "Cl in place of Ir, with one Ir vacancy", "activation_energy_eV": {"r²SCAN": 3.25, "PBEsol": 3.35, "RPBE": 2.98}}, "segregation_energy_eV_negative_if_bound": {"r²SCAN": -1.99, "PBEsol": -1.96, "RPBE": -1.85}, "easiest_top_over_the_lowest_state_in_the_perfect_crystal_eV": {"r²SCAN": 1.27, "PBEsol": 1.39, "RPBE": 1.12}, "easiest_direction_less_the_perfect_crystal_eV": {"r²SCAN": 0.06, "PBEsol": -0.11, "RPBE": 0.0}, "agreement": "The methods disagree on the sign. In PBEsol the activation energy is lower along the interface. In r²SCAN the activation energy is higher along the interface. In RPBE the difference is within 0.05 eV of zero. They span 0.17 eV, or 155% of the largest.", "with_the_segregation_energy_counted": {"about": "That difference plus the segregation energy is the change in the activation energy of the flux of Cl, while it's dilute and in equilibrium with the perfect crystal. A strongly bound one soon fills its sites, and then gains less.", "easiest_direction_less_the_perfect_crystal_eV": {"r²SCAN": -1.93, "PBEsol": -2.08, "RPBE": -1.85}, "agreement": "The methods agree on the sign. In r²SCAN, PBEsol and RPBE that flux has a lower activation energy along the interface. They span 0.23 eV, or 11% of the largest."}, "log10_rates": {"about": "The common logarithm of (kT/h) exp(−E/kT), per second, with that activation energy as E. The prefactor is assumed, and entropies and correlation are left out, so it may be off by a few powers of ten.", "at_100_C": {"easiest direction": {"r²SCAN": -31.0, "PBEsol": -32.4, "RPBE": -27.4, "spread": 5.0}, "perfect crystal": {"r²SCAN": -30.2, "PBEsol": -34.0, "RPBE": -27.4, "spread": 6.6}}, "at_400_C": {"easiest direction": {"r²SCAN": -11.2, "PBEsol": -11.9, "RPBE": -9.2, "spread": 2.7}, "perfect crystal": {"r²SCAN": -10.7, "PBEsol": -12.8, "RPBE": -9.2, "spread": 3.6}}}}, "structures": {"of": "Cl in place of Ir, with one Ir vacancy, at the interface, relaxed in r²SCAN", "cell_A": [[10.8748, 0.0, 0.0], [-5.4374, 9.4178, 0.0], [-5.4374, 3.1393, 24.319]], "interface_at_z_A": 12.16, "symbols": "N N N N N N N N N N N N N Ta Ta Ta Ta Ta Ta Ta Ta Ta Ta Ta Ta Ta Ir Ir Ir Ir Ir Ir Ir Ir Ir Ir Ir Ir Ir Ir Ir Ir Ta Ta Ta Ta Ta Ta Ta Ta Ta Ta Ta Ta Ta N N N N N N N N N N N N N Ta Ta Ta Ta Ta Ta Ta Ta Ta Ta Ta Ta Ta N N N N N N N N N N N N N Ta Ta Ta Ta Ta Ta Ta Ta Ta Ta Ta Ta Ta Ir Ir Ir Ir Ir Ir Ir Ir Ir Ir Ir Ir Ir Ir Ir Ir Ir Ir Ir Ir Ir Ir Ir Ir Ir Ir Ir Ir Ir Ir Ir Ir Ir Ir Ir Ir Ir Ir Ir Ir Ir Ir Ir Ir Ir Ir Ir Ir Ir Ir Ir Ir Ir Ir Ir Ir Ir Ir Ir Ir Ir Ir Ir Ir Ir Ir Ir Ir Ir Ir Ir Ir Ir Ir Ir Ir Ir Ir Cl", "lowest_form_A": [[-4.27, 4.31, 20.46], [-6.35, 6.48, 20.42], [3.69, 3.58, 20.42], [2.5, 8.65, 20.42], [1.63, 5.77, 20.4], [0.8, 2.9, 20.42], [0.4, 10.81, 20.46], [-0.44, 7.93, 20.42], [-1.3, 5.08, 20.42], [-7.56, 11.61, 20.46], [-2.55, 10.1, 20.45], [-3.4, 7.22, 20.45], [-5.48, 9.41, 20.45], [-2.58, 3.98, 21.91], [-4.75, 5.97, 21.91], [5.28, 3.02, 21.91], [-6.69, 8.13, 21.9], [3.24, 5.23, 21.88], [-3.04, 11.8, 21.9], [-8.69, 10.31, 21.91], [1.29, 7.44, 21.88], [0.36, 4.65, 21.88], [-5.88, 11.2, 21.91], [-0.79, 9.56, 21.91], [-1.69, 6.8, 21.9], [-3.81, 8.91, 21.89], [-5.08, 3.49, 24.31], [-6.48, 5.9, 24.12], [-8.05, 8.19, 24.1], [-9.35, 10.52, 24.31], [-2.43, 3.3, 24.31], [-3.69, 5.77, 24.18], [-5.12, 8.14, 24.12], [-6.58, 10.38, 24.18], [0.36, 3.32, 24.12], [-1.06, 5.6, 24.1], [-2.48, 8.16, 24.12], [-3.82, 10.44, 24.12], [3.12, 3.53, 24.1], [1.63, 5.77, 24.04], [0.14, 8.1, 24.12], [-1.15, 10.58, 24.18], [-2.57, 4.04, 13.3], [-4.75, 6.04, 13.29], [5.31, 3.2, 13.21], [4.17, 8.22, 13.28], [3.24, 5.26, 13.31], [2.39, 2.4, 13.28], [2.18, 10.38, 13.19], [1.3, 7.48, 13.31], [0.35, 4.66, 13.33], [-0.48, 1.79, 13.28], [-0.83, 9.59, 13.31], [-1.69, 6.84, 13.3], [-3.8, 8.94, 13.28], [-4.26, 4.38, 14.74], [4.52, 6.53, 14.77], [3.7, 3.61, 14.74], [2.49, 8.72, 14.73], [1.63, 5.8, 14.79], [0.79, 2.92, 14.77], [0.37, 10.88, 14.68], [-0.44, 7.96, 14.78], [-1.3, 5.11, 14.78], [-2.14, 2.2, 14.71], [-2.55, 10.14, 14.74], [-3.4, 7.26, 14.74], [-5.48, 9.45, 14.73], [-2.57, 3.87, 16.16], [-4.66, 6.04, 16.16], [5.39, 3.14, 16.13], [-6.74, 8.22, 16.15], [3.3, 5.32, 16.17], [2.47, 2.41, 16.16], [2.05, 10.4, 16.12], [1.22, 7.5, 16.17], [0.37, 4.59, 16.18], [-5.9, 11.12, 16.16], [-0.87, 9.66, 16.16], [-1.72, 6.77, 16.17], [-3.81, 8.94, 16.16], [-4.24, 4.34, 17.59], [-6.32, 6.52, 17.59], [3.72, 3.6, 17.58], [2.47, 8.71, 17.58], [1.63, 5.79, 17.59], [0.79, 2.89, 17.59], [0.38, 10.86, 17.58], [-0.46, 7.97, 17.6], [-1.32, 5.07, 17.6], [-7.58, 11.59, 17.58], [-2.55, 10.13, 17.59], [-3.4, 7.24, 17.6], [-5.48, 9.42, 17.59], [-2.57, 3.86, 19.03], [-4.66, 6.02, 19.03], [5.39, 3.11, 19.03], [-6.73, 8.2, 19.02], [3.3, 5.29, 19.02], [-2.97, 11.81, 19.03], [-8.82, 10.38, 19.03], [1.22, 7.47, 19.02], [0.37, 4.58, 19.02], [-5.9, 11.11, 19.03], [-0.87, 9.64, 19.03], [-1.73, 6.75, 19.03], [-3.81, 8.92, 19.03], [-3.81, 8.89, 2.2], [0.29, 1.88, 2.15], [-1.11, 4.2, 2.11], [-2.5, 6.52, 2.14], [-1.05, 8.85, 2.14], [3.03, 1.79, 2.14], [1.65, 4.18, 2.1], [0.26, 6.51, 2.1], [1.66, 8.9, 2.11], [5.74, 1.8, 2.1], [4.35, 4.15, 2.11], [2.98, 6.55, 2.1], [4.36, 8.94, 2.13], [8.43, 1.86, 2.1], [7.04, 4.17, 2.1], [5.66, 6.52, 2.14], [-2.44, 8.08, 4.36], [1.64, 1.04, 4.36], [0.28, 3.4, 4.34], [-1.09, 5.74, 4.34], [0.29, 8.08, 4.34], [4.37, 1.01, 4.33], [3.0, 3.38, 4.34], [1.64, 5.74, 4.35], [3.0, 8.09, 4.33], [7.08, 1.02, 4.32], [5.7, 3.37, 4.32], [4.34, 5.73, 4.33], [-5.18, 8.09, 4.36], [-1.08, 1.05, 4.34], [-2.45, 3.39, 4.32], [-3.83, 5.73, 4.34], [-1.07, 7.3, 6.56], [-2.45, 9.66, 6.56], [1.62, 2.61, 6.56], [0.28, 4.95, 6.57], [1.63, 7.29, 6.59], [0.27, 9.64, 6.54], [4.35, 2.6, 6.55], [3.0, 4.94, 6.58], [4.35, 7.27, 6.57], [2.98, 9.63, 6.54], [7.08, 2.58, 6.52], [5.72, 4.93, 6.55], [-3.8, 7.29, 6.56], [-5.18, 9.64, 6.56], [-1.08, 2.59, 6.53], [-2.43, 4.94, 6.55], [0.26, 6.5, 8.81], [-1.1, 8.88, 8.79], [2.98, 1.84, 8.73], [1.65, 4.15, 8.8], [3.0, 6.52, 8.82], [1.6, 8.87, 8.8], [5.69, 1.79, 8.71], [4.4, 4.17, 8.8], [5.75, 6.47, 8.79], [4.34, 8.83, 8.76], [8.42, 1.75, 8.72], [7.1, 4.11, 8.76], [-2.44, 6.5, 8.77], [-3.82, 8.85, 8.75], [0.25, 1.76, 8.77], [-1.06, 4.13, 8.75], [1.63, 5.72, 11.17], [0.15, 8.02, 11.07], [-1.21, 10.43, 10.98], [3.08, 3.44, 11.04], [4.38, 5.74, 11.03], [2.85, 8.1, 11.06], [-3.72, 5.61, 11.02], [-5.15, 8.02, 11.07], [-6.59, 10.31, 10.98], [-2.34, 3.25, 10.9], [-1.06, 5.56, 11.13], [-2.48, 8.07, 11.05], [-3.84, 10.41, 11.05], [0.35, 3.3, 11.09], [0.96, 11.48, 11.37]], "top_of_the_easiest_route_A": [[-4.27, 4.31, 20.46], [-6.35, 6.48, 20.42], [3.69, 3.58, 20.42], [2.5, 8.65, 20.42], [1.63, 5.77, 20.4], [0.8, 2.9, 20.42], [0.4, 10.81, 20.46], [-0.44, 7.93, 20.42], [-1.3, 5.08, 20.42], [-7.56, 11.61, 20.46], [-2.55, 10.1, 20.45], [-3.4, 7.22, 20.45], [-5.48, 9.41, 20.45], [-2.58, 3.98, 21.91], [-4.75, 5.97, 21.91], [5.28, 3.02, 21.91], [-6.69, 8.13, 21.9], [3.24, 5.23, 21.88], [-3.04, 11.8, 21.9], [-8.69, 10.31, 21.91], [1.29, 7.44, 21.88], [0.36, 4.65, 21.88], [-5.88, 11.2, 21.91], [-0.79, 9.56, 21.91], [-1.69, 6.8, 21.9], [-3.81, 8.91, 21.89], [-5.08, 3.49, 24.31], [-6.48, 5.9, 24.12], [-8.05, 8.19, 24.1], [-9.35, 10.52, 24.31], [-2.43, 3.3, 24.31], [-3.69, 5.77, 24.18], [-5.12, 8.14, 24.12], [-6.58, 10.38, 24.18], [0.36, 3.32, 24.12], [-1.06, 5.6, 24.1], [-2.48, 8.16, 24.12], [-3.82, 10.44, 24.12], [3.12, 3.53, 24.1], [1.63, 5.77, 24.04], [0.14, 8.1, 24.12], [-1.15, 10.58, 24.18], [-2.6, 3.93, 13.28], [-4.65, 6.03, 13.3], [5.35, 3.07, 13.21], [4.12, 8.14, 13.31], [3.27, 5.29, 13.34], [2.42, 2.39, 13.24], [2.1, 10.29, 13.3], [1.21, 7.45, 13.33], [0.37, 4.59, 13.33], [-0.48, 1.79, 13.29], [-0.89, 9.59, 13.26], [-1.71, 6.77, 13.33], [-3.78, 8.87, 13.38], [-4.25, 4.32, 14.74], [4.55, 6.49, 14.78], [3.72, 3.58, 14.73], [2.47, 8.64, 14.78], [1.63, 5.76, 14.8], [0.8, 2.88, 14.77], [0.39, 10.82, 14.72], [-0.46, 7.95, 14.8], [-1.3, 5.06, 14.78], [-2.13, 2.17, 14.74], [-2.56, 10.1, 14.75], [-3.38, 7.21, 14.81], [-5.48, 9.4, 14.76], [-2.56, 3.84, 16.16], [-4.65, 6.01, 16.17], [5.4, 3.1, 16.14], [-6.73, 8.19, 16.17], [3.3, 5.28, 16.17], [2.47, 2.38, 16.15], [2.05, 10.36, 16.16], [1.21, 7.46, 16.18], [0.37, 4.56, 16.18], [-5.9, 11.09, 16.16], [-0.87, 9.63, 16.16], [-1.72, 6.73, 16.19], [-3.81, 8.91, 16.19], [-4.24, 4.31, 17.6], [-6.32, 6.49, 17.6], [3.72, 3.58, 17.59], [2.47, 8.68, 17.6], [1.63, 5.77, 17.6], [0.8, 2.87, 17.59], [0.38, 10.84, 17.59], [-0.46, 7.95, 17.6], [-1.31, 5.04, 17.6], [-7.58, 11.57, 17.6], [-2.55, 10.12, 17.6], [-3.4, 7.22, 17.62], [-5.48, 9.4, 17.61], [-2.56, 3.84, 19.04], [-4.66, 6.01, 19.04], [5.39, 3.1, 19.03], [-6.73, 8.19, 19.03], [3.3, 5.28, 19.02], [-2.97, 11.8, 19.02], [-8.82, 10.36, 19.04], [1.22, 7.46, 19.02], [0.37, 4.57, 19.02], [-5.9, 11.1, 19.03], [-0.87, 9.63, 19.03], [-1.72, 6.74, 19.04], [-3.81, 8.91, 19.04], [-3.81, 8.91, 2.2], [0.29, 1.9, 2.14], [-1.12, 4.22, 2.1], [-2.5, 6.54, 2.13], [-1.05, 8.87, 2.13], [3.03, 1.81, 2.13], [1.65, 4.2, 2.09], [0.26, 6.54, 2.09], [1.66, 8.93, 2.1], [5.73, 1.83, 2.09], [4.35, 4.17, 2.09], [2.98, 6.58, 2.09], [4.36, 8.97, 2.13], [8.43, 1.88, 2.09], [7.04, 4.19, 2.09], [5.65, 6.54, 2.13], [-2.44, 8.12, 4.35], [1.62, 1.08, 4.35], [0.28, 3.45, 4.32], [-1.08, 5.78, 4.33], [0.29, 8.12, 4.33], [4.35, 1.06, 4.32], [2.98, 3.42, 4.32], [1.64, 5.78, 4.31], [3.0, 8.12, 4.32], [7.08, 1.06, 4.32], [5.69, 3.41, 4.31], [4.32, 5.77, 4.31], [-5.18, 8.12, 4.35], [-1.08, 1.08, 4.33], [-2.44, 3.43, 4.3], [-3.82, 5.76, 4.31], [-1.07, 7.35, 6.57], [-2.45, 9.71, 6.53], [1.62, 2.65, 6.57], [0.29, 4.99, 6.57], [1.62, 7.35, 6.57], [0.25, 9.7, 6.52], [4.33, 2.66, 6.51], [2.98, 5.01, 6.57], [4.34, 7.32, 6.56], [2.97, 9.69, 6.51], [7.06, 2.64, 6.49], [5.72, 4.99, 6.51], [-3.8, 7.32, 6.54], [-5.17, 9.69, 6.55], [-1.08, 2.63, 6.53], [-2.43, 4.99, 6.51], [0.25, 6.55, 8.82], [-1.1, 8.93, 8.76], [2.98, 1.86, 8.74], [1.64, 4.2, 8.81], [2.98, 6.6, 8.81], [1.59, 8.95, 8.74], [5.66, 1.88, 8.67], [4.39, 4.24, 8.72], [5.73, 6.55, 8.74], [4.33, 8.91, 8.69], [8.39, 1.83, 8.68], [7.08, 4.21, 8.71], [-2.45, 6.55, 8.71], [-3.8, 8.88, 8.7], [0.25, 1.82, 8.78], [-1.09, 4.2, 8.72], [1.66, 5.77, 11.17], [-1.02, 10.96, 10.99], [3.46, 3.86, 11.17], [4.29, 6.36, 11.17], [2.38, 8.33, 11.22], [1.47, 10.73, 10.89], [6.22, 4.48, 11.25], [-3.13, 7.09, 11.2], [-6.76, 10.41, 11.0], [-2.36, 3.35, 10.79], [-0.95, 5.39, 11.2], [-0.42, 8.0, 11.23], [-3.25, 9.93, 11.1], [0.8, 3.02, 11.2], [-5.31, 8.62, 11.41]]}, "notes_on_the_results": {"doubts": ["For Cl in place of Ir, with one Ir vacancy, at the interface: in this narrow cell it can travel through its periodic image, by a closed row of displaced atoms or by leaving a part of itself behind, which is no lone defect's route. Such forms, and the hops whose proposed paths do so, were set aside. ", "For Cl in place of Ir, with one Ir vacancy, at the interface: the host can rebuild around it into a structure that is 1.27 eV lower in r²SCAN, at the relaxations' settings. That was set aside, so its forms here are only metastable, and a route through rebuilt ones might have a lower top."]}, "run_times": ["search for forms and paths on the learned potential PET-MAD, 30 runs (107 to 187 atoms): 2 to 5,739 s each on 8 vCPUs (AMD EPYC, Intel Xeon).", "search for forms and paths on the learned potential PET-MAD, 3 runs (186 to 188 atoms): 4,875 to 10,229 s each on 16 vCPUs (AMD EPYC, AMD EPYC 9755).", "force constants on the learned potential PET-MAD, from which DFT's optimiser starts, 27 runs (186 to 187 atoms): 64 to 385 s each on 8 vCPUs (AMD EPYC, AMD EPYC 9755, Intel Xeon).", "r²SCAN relaxations of forms, paths and saddles in the DFT code, 36 runs (186 to 187 atoms): 19 to 397 s each on one H100.", "r²SCAN single point, with a search for lower electronic states, in the DFT code, 15 runs (107 to 187 atoms): 40 to 146 s each on one H100.", "PBEsol stresses of the perfect crystal, for its lattice, in the DFT code (1 atoms): 5 s on 16 vCPUs (AMD EPYC).", "PBEsol single point, with a search for lower electronic states, in the DFT code, 8 runs (107 to 187 atoms): 21 to 50 s each on one H100.", "RPBE stresses of the perfect crystal, for its lattice, in the DFT code (1 atoms): 5 s on 16 vCPUs (AMD EPYC).", "RPBE single point, with a search for lower electronic states, in the DFT code, 8 runs (107 to 187 atoms): 27 to 56 s each on one H100.", "r²SCAN single point, with a search for lower electronic states, in the DFT code, 2 runs (108 to 187 atoms): 49 to 92 s each on one H200.", "PBEsol single point, with a search for lower electronic states, in the DFT code, 2 runs (108 to 187 atoms): 20 to 44 s each on one H200.", "RPBE single point, with a search for lower electronic states, in the DFT code, 2 runs (108 to 187 atoms): 27 to 47 s each on one H200.", "r²SCAN relaxations of forms, paths and saddles in the DFT code, 6 runs (107 to 108 atoms): 305 to 2,623 s each on 8 vCPUs (AMD EPYC, Intel Xeon).", "PBEsol single point, with a search for lower electronic states, in the DFT code (107 atoms): 98 s on 16 vCPUs (AMD EPYC).", "RPBE single point, with a search for lower electronic states, in the DFT code (107 atoms): 195 s on 16 vCPUs (Intel Xeon 6975P-C)."]}